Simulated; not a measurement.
{"formula": "HfNI", "space_group": "R-3m", "property": "dielectric response", "method": {"name": "r²SCAN perturbation theory for the field, and r²SCAN+rVV10 finite displacements for the vibrations, at 0 K", "program": "dft", "known_error": "In our tests against measurements, in r²SCAN, electronic permittivities over 5, in transition metals' compounds, were typically 16% too high (12 crystals), and static ones under 20 in those compounds were 13% off (10, mostly measured at room temperature)."}, "notes": ["In our tests on crystals that have gaps under 1.5 eV and no Pb or Bi, the electronic permittivity was up to 40% off.", "The indices and the reflectance, at normal incidence, hold well below the gap and above the vibrations, and the polarisability is by Clausius and Mossotti's relation. A single permittivity is a mean over directions, and the single index and the reflectance follow from the mean electronic permittivity. The principal indices are listed lowest first, and the birefringence is their spread.", "Tensors have x along a and y in the plane of a and b, and a Born tensor is that of the atom at its site's listed position, with a row for each direction of the field.", "The listed frequencies are harmonic, at Γ and transverse, with each degenerate set given once. Stability away from Γ wasn't calculated.", "The values leave out spin–orbit coupling.", "The remaining notes are on the crystal's structure and ground state.", "A real form can lie above another if it is made at high pressure or temperature. DFT can also misrank two forms, as r²SCAN puts rutile above anatase, and hcp Co above bcc.", "The gap in r²SCAN+rVV10 is typically 20 to 30% too narrow, by our tests.", "With spin–orbit coupling a gap in r²SCAN+rVV10 is usually too narrow, so it needn't be nearer the real one than the gap without."], "caution": "The crystal's structure or ground state is in some doubt; see the notes after the results.", "structure": {"cell": {"a": 3.688, "c": 31.475}, "sites": [["Hf", "6c", 0, 0, 0.2068], ["N", "6c", 0, 0, 0.1392], ["I", "6c", 0, 0, 0.3901]], "relaxed_in": "r²SCAN+rVV10", "starting_structure": "a calculated one from the Materials Project"}, "values": {"static_permittivity": 11.0, "electronic_permittivity": 6.35, "ionic_permittivity": 4.64, "refractive_index": 2.52, "principal_refractive_indices": [2.368, 2.592, 2.592], "birefringence": 0.223, "reflectance_below_the_gap": 0.186, "electronic_polarisability_Å3_per_formula_unit": 9.45, "static_permittivity_tensor": [[12.9, 0, 0], [0, 12.9, 0], [0, 0, 7.24]], "electronic_permittivity_tensor": [[6.72, 0, 0], [0, 6.72, 0], [0, 0, 5.61]], "born_charges_e": [{"site": "Hf", "mean": 4.19, "tensor": [[4.65, 0, 0], [0, 4.65, 0], [0, 0, 3.28]]}, {"site": "N", "mean": -3.21, "tensor": [[-3.66, 0, 0], [0, -3.66, 0], [0, 0, -2.3]]}, {"site": "I", "mean": -0.99, "tensor": [[-0.99, 0, 0], [0, -0.99, 0], [0, 0, -0.98]]}], "infrared_active_frequencies_cm-1": [88, 149, 463, 616], "permittivity_that_each_adds": [1.47, 0.24, 2.63, 0.3], "other_optical_frequencies_cm-1": [64, 112, 124, 213, 553, 602], "highest_polar_longitudinal_frequency_cm-1": 664}, "ground_state": {"method": "r²SCAN+rVV10", "program": "dft", "energy_above_hull_meV_per_atom": 40, "magnetic_order": "none"}, "notes_on_the_results": {"notes": ["Of the 4.64 that the ions add to the mean permittivity, 2.63 comes from the vibration at 463 cm⁻¹ (kinetic energy 94% N) and 1.47 from that at 88 cm⁻¹ (60% I and 38% Hf). The polar vibrations' mean frequency, weighted by what each adds and taken over inverse squares, is 148 cm⁻¹.", "The lowest optical vibration's kinetic energy is 93% I, and the highest one's 94% N.", "The structure's symmetry forbids piezoelectricity.", "The remaining notes are on the crystal's structure and ground state.", "The crystal lies 40 meV per atom above another structure of this formula, one built by analogy with a form of ZrNI, in space group Pmmn."]}, "run_times": {"this_property": ["r²SCAN+rVV10 finite-difference Γ-point phonons with their ground state (6 atoms, 128 k-points): 13 s on 16 vCPUs (AMD EPYC).", "r²SCAN DFPT permittivity and Born charges with their ground state (6 atoms, 128 k-points, further k-points of its own for the field's response): 54 s on 4 vCPUs (AMD EPYC).", "Together these used 7.1 vCPU-minutes."]}}